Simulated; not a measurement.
{"film": "amorphous In–Ga–Zn oxide (In:Ga:Zn = 2:1:2)", "defect": "one added H", "method": "Plane-wave PAW DFT in VASP 6.6.1, with the potentials In_d, Ga_d_GW, Zn, O and H, at 450 eV, in a periodic amorphous cell of about 72 metal atoms, made self-consistent at the one k-point (¼, ¼, ¼). Each run begins with a rough one in PBEsol, which in a charged cell gives a BRMIX warning, as it starts from neutral atoms. Every run is a single point at a structure that r²SCAN relaxed in our DFT code, in a cell that a learned potential had quenched. A defect's structure is a minimum from a search about one site. It needn't be the lowest there, nor its charge the stable one. The cell has one defect for about 100 O, and a uniform background cancels any charge. Its O are matched to the perfect film's by the least movement, which also names any vacant site, and a distance from the defect is from the nearest of that site and its H. r²SCAN and LAK are meta-GGAs, and HSE06 is a screened hybrid. A quadrupole coupling, as NMR sees it, is C_Q = eQV_zz/h, where V_zz is the largest principal value in size of the electric field gradient at the nucleus, with the atoms at rest and no spin. η is that tensor's asymmetry, from 0 to 1, and near 1 the sign of C_Q means little. Q is 2.85783 for ²H, −25.58 for ¹⁷O, 772 for ¹¹⁵In, 107 for ⁷¹Ga and 122 for ⁶⁷Zn, in mb (Pyykkö, Mol. Phys. 116, 1328, 2018), the last good to 8%. The cores are frozen, so their polarisation is left out. The atoms described are any H, any hydroxyl's O, the nearest metal to any H on metal and, where electrons are trapped, the nearby metal or pair of metals whose spheres gain most s electrons in r²SCAN. Beside an H, those must also match the metals that hold the electrons in our DFT code. If that leaves no O or no metal, the most changed one is added, which is that within 4 Å whose 1s level the defect moves most, up or down. In, Ga and Zn count as bonded to O within 2.65, 2.35 and 2.5 Å, and to H within 2.45, 2.2 and 2.25, and H to O within 1.3.", "film's_making": "The film is modelled by 7 cubic, periodic and stoichiometric cells of 161 atoms, with no surface and no hydrogen of their own. A learned potential cooled each from a melt, at 10 K/ps from 1,900 to 700 K, at no pressure. 1 more of this film's cells was dropped for beginning to crystallise. r²SCAN relaxed the cells to zero pressure, though a cube keeps a shear stress of about 1 GPa, and aged them: it put a vacancy (neutral, and +2) or a proton at each O, or a hydride beside each metal atom, relaxed, undid that and relaxed again, and kept any form that was over 0.04 eV lower with no O–O or metal–metal bond. A wider search can still find lower ones. A sputtered or ALD film isn't made so, and its structure may differ.", "known_errors": "Against PySCF's r²SCAN with all electrons in 11 small molecules, the gradients at In, Ga and Zn were on average 10 to 12% too small with the usual potentials, and 2 to 4% with semicore ones, which free the next s and p shells. With either they were about 4% too small at O, and 3% too large at H. In four cells of amorphous InGaZnO₄, semicore potentials raised In's by 10%, Ga's by 9% and Zn's by 4%. No value here is corrected for that. In five defects' cells with the usual potentials, a cutoff of 600 eV or four k-points moved an element's in r²SCAN by under 1% on average. No larger cell was tried, and no second code has repeated a film.", "lab_check": "Against seven measured couplings of Zn, Ga and O in crystalline oxides and hydroxides, r²SCAN's median miss was 20%, which misses our bar of 15%, LAK's 20% and HSE06's 18%. r²SCAN's were 20 to 26% too small at three Ga, 43% at the one Zn, and up to 17% too large at three O. With semicore potentials, which we tried afterwards, its median miss was 18%. We found none at In or H, or in a film.", "series": "Quadrupole couplings: added H atoms in amorphous In–Ga–Zn oxide (In:Ga:Zn = 2:1:2)", "cell": {"name": "cell 7, site 105", "atoms_with_no_defect": "In28 Ga14 Zn28 O91", "side_Å": 12.69, "film's_density_g/cm³": 6.03}, "charge": "−1", "hydrogen_is": "a hydroxyl", "atoms_within_4_Å_of_the_defect_or_described_below,_by_their_numbers_in_this_cell,_xyz_in_Å": "H 161: 0.00 0.00 0.00; O 82: -0.92 0.27 0.11; Zn 59: -1.49 1.84 -1.11; Zn 42: -2.07 -1.20 -1.15; In 27: -1.08 1.37 2.06; O 152: -1.13 -2.48 -0.10; O 126: 2.25 -0.20 -1.60; O 76: 0.25 2.57 -1.26; O 78: 0.76 2.26 1.86; Ga 33: 1.64 1.61 -1.98; O 159: 2.48 -0.44 1.86; Zn 69: 2.92 -1.22 0.17; O 105: -0.91 -1.24 -2.89; O 98: -0.06 -0.02 3.42; In 9: -1.25 -2.70 1.87; O 81: -2.43 2.48 0.59; O 131: 2.74 2.21 -0.24; Ga 34: 1.33 -1.21 3.10; In 0: 1.21 -1.27 -3.13; O 128: -3.52 0.18 -0.92; O 146: 0.72 0.88 -3.56; In 14: 2.87 1.72 1.81; O 109: 0.78 -2.83 2.42; In 11: 1.18 3.66 0.29; Zn 45: -0.04 -3.77 -0.89; Zn 54: -1.35 0.69 -3.57; O 153: -3.07 0.64 2.37; Ga 38: -3.75 1.05 0.70; In 7: -3.43 3.01 -2.30", "about_this_form": ["A wider search in r²SCAN has since found a lower form at this site and charge.", "In r²SCAN this form's highest filled level lies over the conduction edge or within 0.3 eV of it, so in a larger cell the band may take its electrons.", "Its H is bonded as at charge +1, and metals nearby trap the two further electrons. Except in Ga-rich films with no In, such forms nearly always lie over their site's form at +1 in HSE06, even with the Fermi level at the conduction edge.", "The film doesn't go back once this defect is undone, so its changes include a lasting rearrangement."], "nuclei": [{"nucleus": "²H of atom 161", "is": "a hydroxyl's H", "neighbours_(and_how_many_O_each_metal_has)": "nearest O at 0.966 and 2.72 Å; its O has Zn at 2.07 Å (3 O), In at 2.24 Å (6 O), Zn at 2.25 Å (5 O)", "C_Q_MHz": {"r²SCAN": 0.306, "LAK": 0.306, "HSE06": 0.307}, "η": {"r²SCAN": 0.04, "LAK": 0.04, "HSE06": 0.04}}, {"nucleus": "¹⁷O of atom 82", "is": "a hydroxyl's O", "neighbours_(and_how_many_O_each_metal_has)": "Zn at 2.07 Å (3 O), In at 2.24 Å (6 O), Zn at 2.25 Å (5 O); H at 0.966 Å", "from_the_defect_Å": 0.97, "in_the_perfect_film": "Ga at 1.82 Å (5 O), Zn at 1.86 Å (4 O), In at 2.12 Å (6 O)", "moved_from_there_Å": 2.49, "in_the_perfect_film_in_r²SCAN": {"C_Q_MHz": 5.3, "η": 0.26}, "C_Q_MHz": {"r²SCAN": -6.96, "LAK": -7.28, "HSE06": -6.96}, "η": {"r²SCAN": 0.64, "LAK": 0.58, "HSE06": 0.66}}, {"nucleus": "¹¹⁵In of atom 7", "is": "a metal with a share of the trapped electrons", "neighbours": "O at 2.08, 2.10 and 2.12 Å; nearest metal Zn at 2.56 Å", "from_the_defect_Å": 5.11, "in_the_perfect_film": "O at 2.08, 2.10, 2.10, 2.19, 2.36 and 2.43 Å; nearest metal Zn at 2.89 Å", "moved_from_there_Å": 0.92, "s_electrons_gained_in_r²SCAN": 0.15, "in_the_perfect_film_in_r²SCAN": {"C_Q_MHz": -228, "η": 0.78}, "C_Q_MHz": {"r²SCAN": -260, "LAK": -277, "HSE06": -284}, "η": {"r²SCAN": 0.17, "LAK": 0.15, "HSE06": 0.15}}, {"nucleus": "⁶⁷Zn of atom 59", "is": "a metal with a share of the trapped electrons", "neighbours": "O at 1.89, 2.04 and 2.07 Å; nearest metal In at 2.56 Å", "from_the_defect_Å": 2.62, "in_the_perfect_film": "O at 1.86, 1.90, 1.99 and 2.02 Å; nearest metal Zn at 2.71 Å", "moved_from_there_Å": 0.19, "s_electrons_gained_in_r²SCAN": 0.05, "in_the_perfect_film_in_r²SCAN": {"C_Q_MHz": 29.7, "η": 0.18}, "C_Q_MHz": {"r²SCAN": 26.9, "LAK": 27.7, "HSE06": 27.8}, "η": {"r²SCAN": 0.55, "LAK": 0.54, "HSE06": 0.54}}], "other_atoms_within_4_Å": {"columns": "the atom (and its neighbours), its distance from the defect in Å, C_Q in MHz in the perfect film in r²SCAN, the same here in r²SCAN, LAK and HSE06, and η here in r²SCAN", "rows": ["Zn 42 (5 O, was 4 O) 2.65 18.8 -19.9 -20.2 -20.7 0.65", "In 27 (6 O, was 5 O) 2.70 -304 -235 -235 -248 0.47", "O 152 (InZn2) 2.72 5.00 5.86 5.40 6.08 0.41", "O 126 (In2GaZn) 2.76 2.82 2.25 2.06 2.38 0.51", "O 76 (InGaZn, was In2Zn2) 2.87 4.26 4.50 4.12 4.70 0.46", "O 78 (In3Zn) 3.03 4.80 4.37 4.01 4.64 0.60", "Ga 33 (5 O) 3.03 -14.5 -12.2 -12.3 -12.8 0.62", "O 159 (InGaZn, was In2GaZn) 3.13 3.42 3.40 3.11 3.57 0.88", "Zn 69 (4 O) 3.17 20.8 20.7 21.0 21.3 0.48", "O 105 (In2Zn2, was In2Zn) 3.27 4.27 2.49 2.33 2.67 0.08", "O 98 (InGaZn2) 3.42 -4.03 -3.66 -3.51 -3.82 0.41", "In 9 (4 O) 3.52 -296 -327 -325 -353 0.48", "O 81 (InGaZn2) 3.52 2.22 -2.98 -2.87 -3.07 0.34", "O 131 (In2GaZn) 3.53 -3.37 -2.92 -2.75 -3.07 0.20", "Ga 34 (4 O) 3.58 9.0 7.6 7.7 8.1 0.58", "In 0 (5 O) 3.58 127 -122 -120 -128 0.14", "O 128 (InGaZn, was InGaZn2) 3.64 -1.76 4.98 4.73 5.24 0.75", "O 146 (In2GaZn) 3.73 -2.19 -1.86 -1.77 -1.99 0.54", "In 14 (6 O) 3.81 -333 224 223 236 0.92", "O 109 (In2Ga) 3.81 4.59 4.40 4.08 4.65 0.47", "In 11 (6 O) 3.86 86 119 118 126 0.25", "Zn 45 (4 O) 3.87 -19.3 -20.9 -21.0 -21.9 0.58", "Zn 54 (4 O) 3.88 -18.6 34.9 34.9 34.6 0.03", "O 153 (In3Ga) 3.93 3.76 3.33 3.13 3.48 0.43", "Ga 38 (4 O) 3.96 33.0 28.4 28.3 29.2 0.16"]}, "run_times": ["r²SCAN ground state, with core levels and field gradients, in VASP, 2 runs (161 to 162 atoms): 686 to 723 s each on 16 vCPUs (AMD EPYC).", "LAK ground state, with core levels and field gradients, in VASP (162 atoms): 858 s on 16 vCPUs (Intel Xeon).", "HSE06 ground state, with core levels and field gradients, in VASP (162 atoms): 3,062 s on 16 vCPUs (Intel Xeon)."]}